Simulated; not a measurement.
{"formula": "Ca2BiZnO5", "space_group": "Cmc2_1", "property": "magnetic ground state among collinear orders", "method": {"name": "r²SCAN", "program": "dft", "known_error": "On insulators without a U in our tests, it told rightly whether a magnet has a net moment or is an antiferromagnet in 124 of 135, missed measured ordered moments by 0.4 μB on average, and gave an order to 9 of 22 that really have none. Its competing phases and elements may have used any of our builds. Put on one zero, their energies agreed within 0.13 meV per atom in nine of ten, but about one magnetic run in fifty ended in another state."}, "notes": ["The moments are spins alone, and a site's is that within a sphere whose radius is about 0.4 of its atom's shortest bond.", "A label such as O1 counts that element's sites, in the structure's order.", "The values with spin–orbit coupling rest on a further run, with no atom moved and the spins started along c. All the others leave it out.", "The gap of an oxide of Zn, Cd, In or tetravalent Sn in r²SCAN is often half the real one."], "caution": "Some of these results are doubtful; see the notes after them.", "values": {"magnetic_order": "antiferromagnetic", "kind_of_order_is_decided_in_this_method": true, "net_moment_μB_per_formula_unit": 0.0, "site_moments_μB": {"Bi": [0.09, -0.09], "O1": [0.1, -0.1], "O2": [0.27, -0.27], "O3": [0.1, -0.1], "O4": [0.19, -0.19]}, "with_spin_orbit": {"sizes_of_spin_moments_μB": {"O": {"from": 0.01, "to": 0.27}}}, "without_it_on_the_same_k_points": {"sizes_of_spin_moments_μB": {"O": {"from": 0.01, "to": 0.26}}}, "list_of_orders": [{"order": "the ground state's order (spins opposed in none of the O4–O4 pairs at 3.34 Å, all of the O2–O4 pairs at 3.49 Å, all at 5.21 Å and none of the O4–O4 pairs at 6.26 Å)", "energy_meV_per_magnetic_atom": -5.9}, {"order": "spins opposed in none of the O4–O4 pairs at 3.34 Å, all of the O2–O4 pairs at 3.49 Å, none at 5.21 Å and all of the O4–O4 pairs at 6.26 Å", "energy_meV_per_magnetic_atom": -2.4}, {"order": "parallel spins", "energy_meV_per_magnetic_atom": 0}]}, "structure": {"cell": {"a": 3.333, "b": 13.504, "c": 11.01}, "sites": [["Ca", "4a", 0, 0.1179, 0], ["Ca", "4a", 0, 0.1185, 0.4881], ["Bi", "4a", 0, 0.2397, 0.7281], ["Zn", "4a", 0, 0.4921, 0.2563], ["O", "4a", 0, 0.0771, 0.7059], ["O", "4a", 0, 0.2687, 0.3737], ["O", "4a", 0, 0.2795, 0.0887], ["O", "4a", 0, 0.3896, 0.6536], ["O", "4a", 0, 0.4911, 0.9326]], "relaxed_in": "r²SCAN", "starting_structure": "a calculated one from the Alexandria database"}, "ground_state": {"method": "r²SCAN", "program": "dft", "energy_above_hull_meV_per_atom": 106}, "notes_on_the_results": {"notes": ["By their coarse meshes of k-points, the list's energies can be several meV off.", "Spins are parallel out to 3.33 Å, and opposed in all of the O2–O4 pairs at 3.49 Å and in none at 3.64 Å. The spins form alternating (102) layers, 1.4 Å apart.", "This is the lowest state found from 15 collinear starts. The list's distances and energies, per magnetic atom, are from rougher runs with fewer k-points, on the structure relaxed from parallel spins. With the two compared states relaxed and with the full k-points, this state lies 6.6 meV per magnetic atom below parallel spins. The list leaves out further states, from +0.2 up. The atoms that count as magnetic here are 2/5 of the O.", "The ground state's band edges weren't searched for again with spin–orbit coupling, so its gap with that may be too wide.", "By the formula's charges, its Bi has a partly filled s shell, so in the real crystal those ions may split into two valences, and have no moments. In our tests the lowest forms of BaBiO₃, SrBiO₃ and BiO₂ had two Bi sites and no moments."]}}